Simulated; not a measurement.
{"formula": "SiO2", "space_group": "C2/m", "property": "band gap", "method": {"name": "HSE06, without phonons or spin–orbit coupling, but for the values that name the coupling", "program": "dft"}, "notes": ["HSE06's band edges were sought on its k-mesh, at points where the ground state's bands lie at or near their edges, and where its own levels pointed to a narrower gap. So a place that symmetry doesn't fix is usually taken from those bands, and is only rough.", "Coordinates of k are in the reciprocal axes of the conventional cell."], "caution": "The crystal's structure or ground state is in some doubt; see the notes after the results.", "structure": {"cell": {"a": 14.087, "b": 13.651, "c": 7.443, "beta": 102.4}, "sites": [["Si", "8j", 0.0998, 0.1134, 0.4487], ["Si", "8j", 0.1112, 0.2239, 0.0824], ["Si", "8j", 0.2288, 0.1124, 0.8429], ["O", "4g", 0, 0.2534, 0], ["O", "4h", 0, 0.1506, 0.5], ["O", "4i", 0.0883, 0, 0.3844], ["O", "4i", 0.2583, 0, 0.8904], ["O", "8j", 0.1236, 0.1793, 0.2859], ["O", "8j", 0.1448, 0.1437, 0.9493], ["O", "8j", 0.1763, 0.3211, 0.0906], ["O", "8j", 0.1886, 0.125, 0.6243]], "relaxed_in": "r²SCAN", "starting_structure": "a calculated one from the Materials Project"}, "values": {"band_gap_eV": 7.52, "gap_type": "indirect", "valence_top_at": "near k = (0.52, 0, 0.39)", "conduction_bottom_at": "Γ", "least_direct_gap_eV": 7.58, "least_direct_gap_at": "Γ", "band_gap_with_spin_orbit_eV": 7.52}, "measured": ["Measured on SiO2 (quartz, P3121): band gap 9.3 eV (single crystal, 298 K, indirect).", "Measured on SiO2 (α-quartz, P3121): band gap 8.9 eV.", "Measured on SiO2 (amorphous): band gap 8.9 eV (approximate).", "Measured on SiO2 (P42/mnm): optical gap 8.75 eV (single crystal, 290 K, optical absorption threshold)."], "ground_state": {"method": "r²SCAN", "program": "dft", "energy_above_hull_meV_per_atom": 17, "band_gap_eV": 6.53, "magnetic_order": "none"}, "notes_on_the_results": {"notes": ["Spin–orbit coupling doesn't change the gap in r²SCAN on this structure, and so is taken not to change HSE06's.", "The remaining notes are on the crystal's structure and ground state.", "The crystal lies 17 meV per atom above another structure of this formula, a measured one (COD 9005017) in space group P3_221."], "on_the_method": {"known_error": "In our tests on 19 crystals other than halides to which it gave over 6 eV, HSE06 missed the measured gap, mostly an edge of absorption, by 0.65 eV on average, and was usually too narrow."}}, "run_times": {"this_property": ["HSE06 single point with band energies (36 atoms, 8 k-points, bands at 3 k-points): 52 s on 16 vCPUs (AMD EPYC).", "r²SCAN+SOC single point with band energies (36 atoms, 12 k-points, with a search for the band edges over many further k-points): 28 s on 16 vCPUs (AMD EPYC).", "Together these used 21 vCPU-minutes.", "Of these, the runs added for a study of the band edges with spin–orbit coupling (methods run: r²SCAN+SOC) used 7.5 vCPU-minutes.", "A calculation may also rest on runs that weren't added for it."]}}